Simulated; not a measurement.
{"formula": "CrS2", "space_group": "R3m", "property": "lattice thermal conductivity", "of": {"temperature_K": 600}, "method": {"name": "the phonons' Boltzmann equation with three-phonon, four-phonon and isotope scattering but none by spins, and wave-like tunnelling between branches, on forces from r²SCAN+rVV10", "program": "The DFT code, phono3py 4.13 and FourPhonon 1.3, with our own scripts for the force constants", "known_error": "In our test of r²SCAN+rVV10 near 300 K on 14 crystals of layers or chains, and none of molecules, it was typically a factor of 1.4 from the measured value, and mostly too high. None of those was a metal or a magnet, or held hydrogen."}, "notes": ["The conductivity is a mean over directions, for the perfect lattice as it is at 0 K, whether or not that survives to this temperature.", "The force constants were fitted to the forces in 62 randomly displaced supercells, with Born charges found by perturbation theory with PBEsol+U, on the crystal as relaxed in that, with a U of 2.8 eV on Cr.", "Across weak bonds the value is the least sure: in three layered crystals, other random supercells moved it by 11 to 24%, and the ratio of the best direction to the worst by up to 37%.", "The strongest bonds set the cubic forces' share, which says little of a loosely held atom.", "The carriers' medians are weighted by the heat that each mode carries, and that of the free path needn't be the product of the other two. These medians follow whichever modes still carry the heat, so more scattering can raise them.", "The carriers' speed along a direction is only its part that way, and the figures that name no direction are of the mean.", "Branches are counted from the lowest at each wavevector.", "The phonons' mesh has 4,761 wavevectors, and a listed mode's share of the heat is that of all its equivalent wavevectors together. The modes nearest Γ also stand for the longer waves that the mesh misses, so their shares, and those of the lowest frequencies, depend on the mesh.", "The grains' walls are taken to scatter every phonon. The values by axis within one grain include tunnelling.", "An element's sites are numbered in the order in which the structure lists them.", "The heat capacity and the diffusivity too are the vibrations' alone.", "Wavevectors q are in the reciprocal axes of the conventional cell.", "The remaining notes are on the crystal's structure and ground state.", "Without a U, the gap in r²SCAN+rVV10 of a compound with moments on an open d shell can be several times too narrow.", "r²SCAN+rVV10 can choose the wrong magnetic order, or give one to a crystal that really has none."], "caution": "The crystal's structure or ground state is in some doubt; see the notes after the results.", "values": {"conductivity_W_per_m_K": 22, "conductivity_by_axis_W_per_m_K": {"a": 33, "b": 33, "c": 1.6}, "isotopically_pure_conductivity_W_per_m_K": 23, "conductivity_in_100_nm_grains_W_per_m_K": 14, "conductivity_by_axis_within_one_100_nm_grain_W_per_m_K": {"a": 21, "b": 21, "c": 0.85}, "frequency_below_which_heat_is_carried_in_100_nm_grains_cm-1": {"50%": 128, "90%": 209}, "percent_of_heat_by_the_lowest_three_branches_in_100_nm_grains": 93, "lattice_thermal_diffusivity_mm2_per_s": 9.5, "isochoric_heat_capacity_MJ_per_m3_K": 2.35, "heat_carriers": {"median_free_path_nm": 39, "median_speed_km_per_s": 3.7, "median_lifetime_ps": 7.9, "percent_of_heat_capacity_that_carries_half_the_heat": 4.1}, "heat_carriers_along_the_best_direction": {"median_speed_km_per_s": 3.1, "median_lifetime_ps": 7.8, "percent_of_heat_capacity_that_carries_half_the_heat": 2.7}, "heat_carriers_along_the_worst_direction": {"median_speed_km_per_s": 1.4, "median_lifetime_ps": 28, "percent_of_heat_capacity_that_carries_half_the_heat": 0.18}, "frequency_below_which_heat_is_carried_cm-1": {"50%": 106, "90%": 192}, "percent_of_heat_by_frequency_cm-1": {"0 to 25": 5, "25 to 50": 15, "50 to 75": 16, "75 to 100": 11, "100 to 125": 13, "125 to 150": 10, "150 to 175": 13, "175 to 200": 9, "200 to 225": 3, "225 to 250": 0, "over 250": 5}, "percent_of_heat_by_branch": {"1": 25, "2": 33, "3": 38, "4": 1, "5": 1, "6": 1, "7 to 9": 2}, "modes_that_carry_the_most_heat": [{"branch": 3, "at": "q = (1/23, 0, 0)", "equivalent_wavevectors": 6, "frequency_cm-1": 36, "speed_km_per_s": 6.5, "lifetime_ps": 78, "percent_of_heat": 3.0}, {"branch": 3, "at": "q = (0, 1/23, 1/3)", "equivalent_wavevectors": 6, "frequency_cm-1": 37, "speed_km_per_s": 5.9, "lifetime_ps": 65, "percent_of_heat": 2.0}, {"branch": 2, "at": "q = (1/23, 0, 0)", "equivalent_wavevectors": 6, "frequency_cm-1": 23, "speed_km_per_s": 4.3, "lifetime_ps": 120, "percent_of_heat": 2.0}, {"branch": 3, "at": "q = (1/23, 1/23, 1/3)", "equivalent_wavevectors": 12, "frequency_cm-1": 62, "speed_km_per_s": 6.1, "lifetime_ps": 34, "percent_of_heat": 1.8}, {"branch": 3, "at": "q = (1/23, 0, 1/3)", "equivalent_wavevectors": 6, "frequency_cm-1": 40, "speed_km_per_s": 6.0, "lifetime_ps": 52, "percent_of_heat": 1.7}, {"branch": 2, "at": "q = (1/23, 0, 1/3)", "equivalent_wavevectors": 6, "frequency_cm-1": 25, "speed_km_per_s": 3.7, "lifetime_ps": 100, "percent_of_heat": 1.2}, {"branch": 3, "at": "q = (1/23, 1/23, 0)", "equivalent_wavevectors": 6, "frequency_cm-1": 61, "speed_km_per_s": 6.3, "lifetime_ps": 41, "percent_of_heat": 1.2}, {"branch": 3, "at": "q = (1/23, 1/23, 2/3)", "equivalent_wavevectors": 12, "frequency_cm-1": 65, "speed_km_per_s": 5.7, "lifetime_ps": 22, "percent_of_heat": 0.9}], "heat_capacity_weighted_anharmonic_linewidth_percent_of_frequency": 0.73, "cubic_forces_at_classical_thermal_displacements_percent_of_harmonic": 21, "four_phonon_percent_of_heat_carrying_phonons_scattering": 7, "tunnelling_percent_of_conductivity": 0}, "structure": {"cell": {"a": 3.111, "c": 18.145}, "sites": [["Cr", "3a", 0, 0, 0], ["S", "3a", 0, 0, 0.2533], ["S", "3a", 0, 0, 0.4134]], "relaxed_in": "r²SCAN+rVV10", "starting_structure": "a calculated one from the Alexandria database"}, "ground_state": {"method": "r²SCAN+rVV10", "program": "dft", "energy_above_hull_meV_per_atom": 177, "magnetic_order": "antiferromagnetic"}, "notes_on_the_results": {"notes": ["The forces are those of the antiferromagnetic state that was calculated, at 0 K. Its spins then have less symmetry than the crystal, so the fit averages the force constants over their domains, and misses the harmonic forces by 5.9%. Heat that the spins carry is left out, and so is their scattering of phonons. That scattering would lower the lattice's part, above all where the spins are disordered. In our test at 300 K, MnF₂, MnO and MnTe, and NiO and Fe₂O₃ with a U, came out at 0.7 to 1.4 times their measured conductivities, but Cr₂O₃ at 3.4 times.", "The conductivity would be 9% higher without four-phonon scattering, and 15% lower in the relaxation-time approximation.", "Our own correction for the longest sound waves, which phono3py's mesh samples poorly, gives 5% of the conductivity.", "By the fitted force constants, the lowest optical mode at Γ is 251 cm⁻¹, moving the atoms mostly perpendicular to c, with 100% of its kinetic energy on S (50% on S1 and 50% on S2); and the lowest mode of the waves that double the cell, at q = (0, 0, 3/2), is 36 cm⁻¹, moving the atoms mostly perpendicular to c, with 55% of its kinetic energy on S (28% on S1 and 27% on S2) and 45% on Cr. Under 40 cm⁻¹ the fit can be off by tens of cm⁻¹, and can hide a weak instability. A mode can be low because its atoms are heavy, so these shares needn't show which atom is held most loosely.", "A separate calculation of its harmonic spectrum, by frozen waves, found no imaginary mode at its own wavevectors.", "The remaining notes are on the crystal's structure and ground state.", "Another structure of this formula, one from the Materials Project in space group P-3m1, lies 56 meV per atom below the crystal.", "A non-collinear magnetic order, of which none was calculated, is likely to be lower.", "In its magnetic order, a distortion strains the crystal by up to 0.4%, which is averaged out in the structure that is given."]}, "run_times": {"this_property": ["Drawing of randomly displaced supercells: 1 s on 4 vCPUs (AMD EPYC).", "r²SCAN+rVV10 single point, 66 runs (spin-polarised): from 12 s (36 atoms, 9 k-points) to 44 s (60 atoms, 12 k-points) on 16 vCPUs (AMD EPYC), summing to 27 min.", "PBEsol+U single point, 8 runs (12 atoms, spin-polarised): from 6 s (30 k-points, light settings) to 18 s (48 k-points) on 4 vCPUs (AMD EPYC), summing to 1.8 min.", "PBEsol+U single point (12 atoms, 240 k-points, spin-polarised): 14 s on 16 vCPUs (AMD EPYC).", "PBEsol+U search for the lowest filling of the orbitals, 2 runs (12 atoms, 15 k-points, spin-polarised, light settings): 6 to 8 s each on 4 vCPUs (AMD EPYC).", "PBEsol+U relaxation, 2 runs (12 atoms, spin-polarised): 16 s (192 k-points, 2 steps) and 19 s (96 k-points, 8 steps) on 16 vCPUs (AMD EPYC).", "PBEsol+U single point with band energies, 3 runs (12 atoms, 192 k-points, spin-polarised): from 12 s (bands at 30 k-points) to 22 s (bands at 181 k-points) on 16 vCPUs (AMD EPYC), summing to 49 s.", "PBEsol+U DFPT permittivity and Born charges with their ground state (12 atoms, 192 k-points, further k-points of its own for the field's response, spin-polarised): 67 s on 16 vCPUs (AMD EPYC).", "phono3py and FourPhonon, phonon Boltzmann transport with three-phonon scattering and randomly sampled four-phonon processes, after a fit of force constants to given forces (3 atoms, 4,761 three-phonon q-points): 3.5 min on 16 vCPUs (AMD EPYC).", "Together these used 9.0 vCPU-hours."]}}